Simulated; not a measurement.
{"series": "Crystals of M(C5Me5)(CO)2Cl (C5Me5 is Cc1c(C)c(C)[c-](C)c1C)", "what_changes": "the metal M, or the crystal's form", "about": "These values are gathered from the members' own records, and the series may have further members that aren't given here. A pair of members is compared in the methods that have both. The methods disagree on it if two put it in opposite orders, each by more than any stated margin, and it's otherwise too close to tell if one is within that margin. Signs are counted likewise. A percentage is null where the mean size is within the margin. Agreement between methods doesn't show that they're right.", "quantities": [{"quantity": "the static energy of sublimation, in kJ/mol", "methods_and_checks": ["Plane-wave PAW DFT in VASP 6.6.1, at 520 eV, without spin–orbit coupling. rev-vdW-DF2 relaxed the crystal, with its cell and in its starting symmetry unless a mode at Γ proved clearly unstable, and the free molecule. r²SCAN-D4, r²SCAN+rVV10 and, in all but the dearest crystals, PBE0-D4 are single points on those structures. The compound is taken to stay this crystal and to evaporate whole: melting, other crystal forms, the loss of a ligand and decomposition weren't calculated, so a value doesn't show that it can be sublimed. In a check against measurements, rev-vdW-DF2 met our marks for enthalpies and temperatures, but missed our mark for changes between like compounds. They're mostly halides, carbonyls, cyclopentadienyls and β-diketonates, with no amide or alkoxide. Some vibrations, single points and gases' shapes were redone after its first scores. On 69 measured crystals the enthalpy's mean error was 13% in rev-vdW-DF2, 13% in r²SCAN-D4, 19% in r²SCAN+rVV10 and 11% in PBE0-D4, with biases of +8%, +3%, +17% and +3%. Part of that is the measurements', as two of one compound differ by 13% on average, in the 39 that have several. In rev-vdW-DF2 the change between 92 like pairs was off by 14 kJ/mol (81% of its mean size), with the right sign in 40 of the 53 changes of 10 kJ/mol or more. On 29, the kelvins at which a measured pressure is reached were off by 8%, 12%, 8% and 12%, in that order of methods, and the pressures by a mean 1.0, 1.6, 1.0 and 1.7 powers of ten. For the 16 metal-organics, hypothetical packings included, log10 of the calculated pressure over the measured one averaged +1.2, +1.9, +0.1 and +2.4, and 9 M(acac)3's entropies of sublimation were 12 to 20% too high, which r²SCAN+rVV10's high enthalpies offset. Hypothetical packings were off by 24% in 25 enthalpies and 15% in 6 temperatures, in rev-vdW-DF2. The worst temperature, ZrBr4's, was off by -44%."], "members": [{"member": "Ru(C5Me5)(CO)2Cl in P-1, COD 7206908", "rev-vdW-DF2": 117.0, "r²SCAN-D4": 106.9, "r²SCAN+rVV10": 122.9, "PBE0-D4": 101.2}, {"member": "Ru(C5Me5)(CO)2Cl in P2_1/c, COD 7206909", "rev-vdW-DF2": 116.8, "r²SCAN-D4": 107.8, "r²SCAN+rVV10": 122.6, "PBE0-D4": 104.7}], "agreement": {"margin": 2.0, "all methods": {"on_each_member's_sign": {"agree": 2, "disagree": 0}, "on_each_pair's_order": {"agree": 0, "disagree": 0, "too_close_to_tell": 1}}, "r²SCAN-D4 against rev-vdW-DF2": {"on_each_member's_sign": {"agree": 2, "disagree": 0}, "on_each_pair's_order": {"agree": 0, "disagree": 0, "too_close_to_tell": 1}, "mean_difference": -9.55, "mean_absolute_difference_as_percent_of_the_mean_size": 8.2, "mean_absolute_difference_in_changes_between_members_as_percent_of_their_mean_size": null}, "r²SCAN+rVV10 against rev-vdW-DF2": {"on_each_member's_sign": {"agree": 2, "disagree": 0}, "on_each_pair's_order": {"agree": 0, "disagree": 0, "too_close_to_tell": 1}, "mean_difference": 5.85, "mean_absolute_difference_as_percent_of_the_mean_size": 5.0, "mean_absolute_difference_in_changes_between_members_as_percent_of_their_mean_size": null}, "PBE0-D4 against rev-vdW-DF2": {"on_each_member's_sign": {"agree": 2, "disagree": 0}, "on_each_pair's_order": {"agree": 0, "disagree": 0, "too_close_to_tell": 1}, "mean_difference": -13.9, "mean_absolute_difference_as_percent_of_the_mean_size": 11.9, "mean_absolute_difference_in_changes_between_members_as_percent_of_their_mean_size": null}}}]}